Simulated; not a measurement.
{"formula": "SiO2", "space_group": "P6_522", "property": "band gap", "method": {"name": "HSE06, without phonons or spin–orbit coupling, but for the values that name the coupling", "program": "dft"}, "notes": ["HSE06's band edges were sought on its k-mesh, at points where the ground state's bands lie at or near their edges, and where its own levels pointed to a narrower gap. So a place that symmetry doesn't fix is usually taken from those bands, and is only rough.", "Coordinates of k are in the reciprocal axes of the conventional cell."], "caution": "The crystal's structure or ground state is in some doubt; see the notes after the results.", "structure": {"cell": {"a": 7.298, "c": 7.016}, "sites": [["Si", "6b", 0.2332, 0.4664, 0.75], ["O", "6a", 0.3171, 0, 0], ["O", "6b", 0.6126, 0.2252, 0.75]], "relaxed_in": "r²SCAN", "starting_structure": "a calculated one from the Alexandria database"}, "values": {"band_gap_eV": 7.39, "gap_type": "indirect", "valence_top_at": "near k = (0.33, 0.33, 0.39)", "conduction_bottom_at": "Γ", "least_direct_gap_eV": 7.54, "least_direct_gap_at": "near k = (0, 0, 0.03)", "band_gap_with_spin_orbit_eV": 7.39}, "measured": ["Measured on SiO2 (phase not stated): band gap 9.0 eV (300 K).", "Measured on SiO2 (amorphous, fused silica): band gap 9.0 eV (298 K).", "Measured on SiO2 (P42/mnm): optical gap 8.75 eV (single crystal, 290 K, optical absorption threshold)."], "ground_state": {"method": "r²SCAN", "program": "dft", "energy_above_hull_meV_per_atom": 20, "band_gap_eV": 6.37, "magnetic_order": "none"}, "notes_on_the_results": {"notes": ["Spin–orbit coupling doesn't change the gap in r²SCAN on this structure, and so is taken not to change HSE06's.", "The remaining notes are on the crystal's structure and ground state.", "The crystal lies 20 meV per atom above another structure of this formula, a measured one (COD 9005017) in space group P3_221."], "on_the_method": {"known_error": "In our tests on 19 crystals other than halides to which it gave over 6 eV, HSE06 missed the measured gap, mostly an edge of absorption, by 0.65 eV on average, and was usually too narrow."}}, "run_times": {"this_property": ["HSE06 single point with band energies (18 atoms, 3×3×3 k-mesh, bands at 6 k-points): 42 s on 16 vCPUs (Intel Xeon).", "r²SCAN+SOC single point with band energies (18 atoms, 4×4×4 k-mesh, with a search for the band edges over many further k-points): 40 s on 16 vCPUs (Intel Xeon).", "Together these used 22 vCPU-minutes.", "Of these, the runs added for a study of the band edges with spin–orbit coupling (methods run: r²SCAN+SOC) used 11 vCPU-minutes.", "A calculation may also rest on runs that weren't added for it."]}}